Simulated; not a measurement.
{"series": "Exchange of NEtMe in M(NEtMe)4 with HF, in the gas", "what_changes": "the central atom, M", "about": "These values are gathered from the members' own records, and the series may have further members that aren't given here. A pair of members is compared in the methods that have both. The methods disagree on it if two put it in opposite orders, each by more than any stated margin, and it's otherwise too close to tell if one is within that margin. Signs are counted likewise. A percentage is null where the mean size is within the margin. Agreement between methods doesn't show that they're right.", "quantities": [{"quantity": "the reaction's enthalpy at 298 K, in kJ/mol", "methods_and_checks": ["Single points, in Gaussian bases, on PBE0-D3(BJ) structures, with shared vibrational and spin–orbit terms. CCSD(T) is in a triple-zeta basis, with MP2's correction to quadruple zeta. A member may never have been made. The check that follows covers only the members that are marked as within it. On 30 measured exchange enthalpies (nearly all the mean, per ligand, of replacing all of a centre's halides, methyls or hydrides with HF or water), ωB97M-V is off by a mean of 5 kJ/mol (11%), and passes the marks that were set beforehand."], "members": [{"member": "Ti(NEtMe)4", "ωB97M-V": -117.6, "PBE0-D3(BJ)": -112.0, "r²SCAN-D4": -123.2, "ωB97M(2)": -114.0}, {"member": "Zr(NEtMe)4", "ωB97M-V": -130.1, "PBE0-D3(BJ)": -123.5, "r²SCAN-D4": -134.3, "ωB97M(2)": -127.6}, {"member": "Hf(NEtMe)4", "ωB97M-V": -126.0, "PBE0-D3(BJ)": -121.1, "r²SCAN-D4": -133.0, "ωB97M(2)": -122.0}, {"member": "V(NEtMe)4", "ωB97M-V": -80.4, "PBE0-D3(BJ)": -76.1, "r²SCAN-D4": -85.1, "ωB97M(2)": -73.1}, {"member": "Si(NEtMe)4", "ωB97M-V": -90.0, "PBE0-D3(BJ)": -87.3, "r²SCAN-D4": -98.9, "ωB97M(2)": -89.8}, {"member": "Ge(NEtMe)4", "ωB97M-V": -55.0, "PBE0-D3(BJ)": -54.5, "r²SCAN-D4": -65.0, "ωB97M(2)": -56.1}, {"member": "Sn(NEtMe)4", "ωB97M-V": -72.7, "PBE0-D3(BJ)": -71.5, "r²SCAN-D4": -83.4, "ωB97M(2)": -72.2}], "agreement": {"margin": 4.0, "all methods": {"on_each_member's_sign": {"agree": 7, "disagree": 0}, "on_each_pair's_order": {"agree": 19, "disagree": 0, "too_close_to_tell": 2}}, "PBE0-D3(BJ) against ωB97M-V": {"on_each_member's_sign": {"agree": 7, "disagree": 0}, "on_each_pair's_order": {"agree": 20, "disagree": 0, "too_close_to_tell": 1}, "mean_difference": 3.69, "mean_absolute_difference_as_percent_of_the_mean_size": 3.8, "mean_absolute_difference_in_changes_between_members_as_percent_of_their_mean_size": 7.9}, "r²SCAN-D4 against ωB97M-V": {"on_each_member's_sign": {"agree": 7, "disagree": 0}, "on_each_pair's_order": {"agree": 19, "disagree": 0, "too_close_to_tell": 2}, "mean_difference": -7.3, "mean_absolute_difference_as_percent_of_the_mean_size": 7.6, "mean_absolute_difference_in_changes_between_members_as_percent_of_their_mean_size": 9.0}, "ωB97M(2) against ωB97M-V": {"on_each_member's_sign": {"agree": 7, "disagree": 0}, "on_each_pair's_order": {"agree": 20, "disagree": 0, "too_close_to_tell": 1}, "mean_difference": 2.43, "mean_absolute_difference_as_percent_of_the_mean_size": 2.9, "mean_absolute_difference_in_changes_between_members_as_percent_of_their_mean_size": 9.7}}}, {"quantity": "the saddle point's enthalpy over the separate reactants at 298 K, in kJ/mol", "methods_and_checks": ["Single points, in Gaussian bases, on PBE0-D3(BJ) structures, with shared vibrational and spin–orbit terms. CCSD(T) is in a triple-zeta basis, with MP2's correction to quadruple zeta. A member may never have been made. The check that follows covers only the members that are marked as within it. A check on 9 measured activation energies (of β-hydride elimination from alkyls of B, Al and Ga, and of the decay of SiH4, Si2H6 and GeH4) missed its marks, as only 5 gave a saddle in PBE0. With ωB97M-V added for such saddles, 9 of the same cases give one, and ωB97M-V is off by a mean of 10 kJ/mol (6.3%), and most on Si2H6, whose saddle lies under its products. Its changes between like molecules are 83% off, and too few are clear for a verdict. Any complex of the two reactants isn't calculated here. Where a Lewis acid meets a base such as NH3 or H2O, the barrier from their complex can be higher by 100 kJ/mol or more."], "members": [{"member": "Ti(NEtMe)4", "note": "The saddle lies below the separate reactants, which first bind to each other.", "ωB97M-V": -39.8, "PBE0-D3(BJ)": -43.4, "r²SCAN-D4": -52.3, "ωB97M(2)": -40.9}, {"member": "Zr(NEtMe)4", "note": "The saddle lies below the separate reactants, which first bind to each other.", "ωB97M-V": -48.0, "PBE0-D3(BJ)": -51.4, "r²SCAN-D4": -59.5, "ωB97M(2)": -46.4}, {"member": "Hf(NEtMe)4", "note": "The saddle lies below the separate reactants, which first bind to each other. ", "ωB97M-V": -47.5, "PBE0-D3(BJ)": -52.0, "r²SCAN-D4": -58.2, "ωB97M(2)": -46.6}, {"member": "V(NEtMe)4", "note": "The saddle lies below the separate reactants, which first bind to each other.", "ωB97M-V": -34.1, "PBE0-D3(BJ)": -37.2, "r²SCAN-D4": -45.8, "ωB97M(2)": -35.8}, {"member": "Si(NEtMe)4", "ωB97M-V": 31.0, "PBE0-D3(BJ)": 37.3, "r²SCAN-D4": 24.6, "ωB97M(2)": 32.7}, {"member": "Ge(NEtMe)4", "note": "The saddle lies below the separate reactants, which first bind to each other.", "ωB97M-V": -0.8, "PBE0-D3(BJ)": 1.3, "r²SCAN-D4": -12.6, "ωB97M(2)": -1.0}, {"member": "Sn(NEtMe)4", "note": "The saddle lies below the separate reactants, which first bind to each other.", "ωB97M-V": -54.8, "PBE0-D3(BJ)": -59.2, "r²SCAN-D4": -69.5, "ωB97M(2)": -53.7}], "agreement": {"margin": 4.0, "all methods": {"on_each_member's_sign": {"agree": 6, "disagree": 0, "too_close_to_tell": 1}, "on_each_pair's_order": {"agree": 20, "disagree": 0, "too_close_to_tell": 1}}, "PBE0-D3(BJ) against ωB97M-V": {"on_each_member's_sign": {"agree": 6, "disagree": 0, "too_close_to_tell": 1}, "on_each_pair's_order": {"agree": 20, "disagree": 0, "too_close_to_tell": 1}, "mean_difference": -1.51, "mean_absolute_difference_as_percent_of_the_mean_size": 10.7, "mean_absolute_difference_in_changes_between_members_as_percent_of_their_mean_size": 12.6}, "r²SCAN-D4 against ωB97M-V": {"on_each_member's_sign": {"agree": 6, "disagree": 0, "too_close_to_tell": 1}, "on_each_pair's_order": {"agree": 20, "disagree": 0, "too_close_to_tell": 1}, "mean_difference": -11.3, "mean_absolute_difference_as_percent_of_the_mean_size": 31.0, "mean_absolute_difference_in_changes_between_members_as_percent_of_their_mean_size": 7.9}, "ωB97M(2) against ωB97M-V": {"on_each_member's_sign": {"agree": 6, "disagree": 0, "too_close_to_tell": 1}, "on_each_pair's_order": {"agree": 20, "disagree": 0, "too_close_to_tell": 1}, "mean_difference": 0.329, "mean_absolute_difference_as_percent_of_the_mean_size": 3.2, "mean_absolute_difference_in_changes_between_members_as_percent_of_their_mean_size": 4.6}}}]}